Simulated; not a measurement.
{"formula": "Ca2InSn", "space_group": "Fm-3m", "property": "Mössbauer parameters", "of": {"nucleus": "119Sn"}, "method": {"name": "r²SCAN", "program": "dft", "known_error": "In our tests its isomer shifts missed 27 measured ones by 0.12 mm/s on average, and its splittings were typically a quarter off, and too large for tin(II)."}, "notes": ["The parameters are for atoms at rest. Velocities are for the γ ray of 23.87 keV.", "The isomer shift is against CaSnO₃ or SnO₂, from the density at the nucleus by a straight line that is fitted to the measured shifts of 27 sites. How well it ranks similar crystals hasn't been tested.", "The values leave out spin–orbit coupling."], "values": {"sites": {"Sn": {"isomer_shift_mm_per_s": 2.17, "quadrupole_splitting_mm_per_s": 0}}}, "structure": {"cell": {"a": 7.684}, "sites": [["Ca", "8c", 0.25, 0.25, 0.25], ["In", "4a", 0, 0, 0], ["Sn", "4b", 0.5, 0.5, 0.5]], "relaxed_in": "r²SCAN", "starting_structure": "a calculated one from the Alexandria database"}, "ground_state": {"method": "r²SCAN", "program": "dft", "energy_above_hull_meV_per_atom": 80, "magnetic_order": "none"}, "notes_on_the_results": {"notes": ["By Löwdin's projections, Sn's valence shell holds 1.48 s and 3.03 p electrons. These counts move charge from anions to cations, so they compare only between sites with like neighbours, and to about 0.03 electron. In a few test crystals an s electron was worth about +3.6 mm/s of shift, and a p electron −0.4.", "The remaining notes are on the crystal's structure and ground state.", "Another structure of this formula, one from Alexandria in space group P2_1/m, lies 62 meV per atom below the crystal."]}, "run_times": {"this_property": ["r²SCAN single point with electric field gradients, 2 runs (4 atoms): 27 s (15×15×15 k-mesh) and 34 s (21×21×21 k-mesh) on 4 vCPUs (Intel Xeon).", "r²SCAN single point (4 atoms, 12×12×12 k-mesh): 14 s on 4 vCPUs (Intel Xeon).", "Together these used 5.0 vCPU-minutes."]}}